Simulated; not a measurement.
{"formula": "PdCu4Ge", "space_group": "C2/m", "property": "relaxed structure and formation energy", "method": {"name": "r²SCAN", "program": "dft", "known_error": "On alloys and other crystals with few anions or none in our tests, it missed measured formation enthalpies by 0.05 eV per atom and volumes by 1.5% on average. Its competing phases and elements may have used any of our builds. Put on one zero, their energies agreed within 0.13 meV per atom in nine of ten, but about one magnetic run in fifty ended in another state."}, "notes": ["A learned potential took the relaxation's first steps, and DFT finished it. No distortion of lower symmetry was looked for, except any that an order of spins or orbitals brings, so the crystal may be unstable against one.", "The hull is built from a list of measured and predicted phases of these elements, in the same method. Most of those were relaxed by a learned potential and then loosely by DFT, which in a few left the potential's cell as it was.", "In our tests the cohesive energies of 22 transition metals missed by 0.4 eV per atom on average, and a compound carries its elements' errors in proportion.", "The states at the Fermi level are averaged over about 0.1 eV.", "A label such as Cu1 counts that element's sites, in the structure's order.", "The formation energy is relative to fcc Pd (ferromagnetic in r²SCAN, unlike the real metal; the moments lower that metal by about 10 meV per Pd atom), fcc Cu and diamond Ge.", "Our list of phases has no other structure of this formula, so none was compared."], "values": {"formation_energy_eV_per_atom": -0.079, "energy_above_hull_meV_per_atom": 60, "cohesive_energy_eV_per_atom": 4.01, "band_gap_eV": 0.0, "states_at_fermi_level_per_eV_per_atom": 0.34, "unenhanced_sommerfeld_coefficient_mJ_per_K2_per_mol_of_atoms": 0.8, "density_g_per_cm3": 9.48, "volume_Å3_per_atom": 12.65, "magnetic_order": "none", "dimensions_of_bonding": 3, "is_polar": false, "nearest_neighbours_Å": {"Cu–Ge": 2.5, "Cu–Cu": 2.53, "Pd–Ge": 2.55}, "neighbours": {"Pd": "2 Ge at 2.55 Å and 10 Cu (4 at 2.64, 2 at 2.65 and 4 at 2.66 Å) [cuboctahedron]", "Cu1": "3 Ge (1 at 2.50 and 2 at 2.74 Å), 7 Cu at 2.53 to 2.67 Å and 2 Pd at 2.64 Å [cuboctahedron]", "Cu2": "7 Cu at 2.54 to 2.67 Å, 2 Ge at 2.57 Å and 3 Pd (1 at 2.65 and 2 at 2.66 Å) [cuboctahedron]", "Ge": "10 Cu (2 at 2.50, 4 at 2.57 and 4 at 2.74 Å) and 2 Pd at 2.55 Å [cuboctahedron]"}, "shortest_distances_of_other_pairs_Å": {"Pd–Pd": 3.81, "Ge–Ge": 3.81}, "lowest_mixture_of_other_formulas": [{"formula": "Cu", "share_of_atoms": 0.667}, {"formula": "PdGe", "space_group": "Pnma", "share_of_atoms": 0.333, "formation_energy_eV_per_atom": -0.418, "structure_is_from": "the Materials Project"}], "energy_above_that_mixture_meV_per_atom": 60}, "structure": {"cell": {"a": 8.368, "b": 3.814, "c": 5.107, "beta": 111.31}, "sites": [["Pd", "2a", 0, 0, 0], ["Cu", "4i", 0.32, 0, 0.6642], ["Cu", "4i", 0.3388, 0, 0.1727], ["Ge", "2c", 0, 0, 0.5]], "relaxed_in": "r²SCAN", "before_relaxation": {"source": "a calculated one from the Alexandria database", "space_group": "C2/m", "cell": {"a": 8.538, "b": 3.815, "c": 5.177, "beta": 110.74}, "sites": [["Pd", "2a", 0, 0, 0], ["Cu", "4i", 0.3215, 0, 0.6642], ["Cu", "4i", 0.3362, 0, 0.1708], ["Ge", "2c", 0, 0, 0.5]]}}, "notes_on_the_results": {"notes": ["No lower state came from starting with parallel or opposed spins."]}, "run_times": {"relaxation_and_ground_state": ["The learned potential PET-MAD, first guess at the structure, which DFT may not use (6 atoms): 13 s on 4 vCPUs (AMD EPYC).", "r²SCAN single point, 9 runs (6 atoms): from 10 s (480 k-points, light settings) to 20 s (1,200 k-points) on 4 vCPUs (AMD EPYC), summing to 2.2 min.", "r²SCAN single point, 4 runs (12 atoms, spin-polarised, light settings): from 11 s (240 k-points) to 21 s (270 k-points) on 16 vCPUs (AMD EPYC), summing to 67 s.", "r²SCAN relaxation, 2 runs (6 atoms): 11 s (480 k-points, 7 steps) and 16 s (1,200 k-points, 6 steps) on 16 vCPUs (AMD EPYC).", "r²SCAN single point with band energies (6 atoms, 560 k-points, bands at 824 k-points): 12 s on 16 vCPUs (AMD EPYC).", "Together these used 38 vCPU-minutes."]}}